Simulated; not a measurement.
{"formula": "YC2", "space_group": "C2/m", "property": "relaxed structure and formation energy", "method": {"name": "r²SCAN", "program": "dft", "known_error": "On alloys and other crystals with few anions or none in our tests, it missed measured formation enthalpies by 0.05 eV per atom and volumes by 1.5% on average. Its competing phases and elements may have used any of our builds. Put on one zero, their energies agreed within 0.13 meV per atom in nine of ten, but about one magnetic run in fifty ended in another state."}, "notes": ["A learned potential took the relaxation's first steps, and DFT finished it. No distortion of lower symmetry was looked for, except any that an order of spins or orbitals brings, so the crystal may be unstable against one.", "The hull is built from a list of measured and predicted phases of these elements, in the same method. Most of those were relaxed by a learned potential and then loosely by DFT, which in a few left the potential's cell as it was.", "In our tests the cohesive energies of 22 transition metals missed by 0.4 eV per atom on average, and a compound carries its elements' errors in proportion.", "The states at the Fermi level are averaged over about 0.1 eV.", "A label such as C1 counts that element's sites, in the structure's order.", "The formation energy is relative to hcp Y (ferromagnetic in r²SCAN, unlike the real metal; the moments lower that metal by about 40 meV per Y atom) and graphite."], "structure": {"cell": {"a": 5.167, "b": 5.081, "c": 6.133, "beta": 100.17}, "sites": [["Y", "4i", 0.206, 0, 0.2999], ["C", "4i", 0.2867, 0, 0.6914], ["C", "4i", 0.4077, 0, 0.9105]], "relaxed_in": "r²SCAN", "before_relaxation": {"source": "a calculated one from the Open Quantum Materials Database", "space_group": "C2/m", "cell": {"a": 5.176, "b": 5.098, "c": 6.175, "beta": 100.32}, "sites": [["Y", "4i", 0.2051, 0, 0.302], ["C", "4i", 0.2872, 0, 0.6913], ["C", "4i", 0.4086, 0, 0.9094]]}}, "values": {"formation_energy_eV_per_atom": -0.381, "energy_above_hull_meV_per_atom": 33, "cohesive_energy_eV_per_atom": 6.83, "band_gap_eV": 0.0, "states_at_fermi_level_per_eV_per_atom": 0.09, "unenhanced_sommerfeld_coefficient_mJ_per_K2_per_mol_of_atoms": 0.21, "density_g_per_cm3": 4.73, "volume_Å3_per_atom": 13.21, "magnetic_order": "none", "dimensions_of_bonding": 3, "is_polar": false, "nearest_neighbours_Å": {"C–C": 1.32, "Y–C": 2.36}, "neighbours": {"Y": "10 C at 2.36 to 3.21 Å and 8 Y at 3.51 to 3.62 Å [3 more C at 3.64 to 3.71 Å]", "C1": "1 C at 1.38 Å and 5 Y at 2.36 to 2.61 Å", "C2": "2 C at 1.32 and 1.38 Å (161° apart) and 4 Y (1 at 2.56, 1 at 2.77 and 2 at 2.86 Å)"}, "lowest_mixture_of_other_formulas": [{"formula": "Y4C7", "space_group": "P2_1/c", "share_of_atoms": 0.917, "formation_energy_eV_per_atom": -0.451, "structure_is_from": "the Materials Project"}, {"formula": "C", "share_of_atoms": 0.083}], "energy_above_that_mixture_meV_per_atom": 33}, "measured": ["Measured on YC2 (I4/mmm): Sommerfeld coefficient 0.93 mJ/(K² mol of atoms) (by heat capacity).", "Measured on YC2 (CaC2 type (C11a), body-centred tetragonal, I4/mmm): band gap 0 eV (a metal, no gap).", "Measured on YC2 (I4/mmm): band gap 0 eV (a metal, no gap).", "Measured on YC2 (tetragonal, I4/mmm): cohesive energy 6.81 eV per atom (atomization energy from thermochemical data at 298 K).", "Measured on YC2 (tetragonal, I4/mmm): density 4.53 g/cm³.", "Measured on YC2 (I4/mmm): density 4.58 g/cm³ (X-ray density).", "Measured on YC2 (I4/mmm): formation enthalpy -26 kcal/mol (298.15 K).", "Measured on YC2 (I4/mmm): formation enthalpy -98.01 kJ/mol (High-temperature mass spectrometry of De Maria et al.).", "Measured on YC2 (I4/mmm): volume 13.95 Å³/atom (diffraction)."], "notes_on_the_results": {"notes": ["Through its 10 C, Y shares faces with 4 Y, and edges with 12 Y.", "Another structure of this formula, a measured one (COD 1532420) in space group I4/mmm, lies 20 meV per atom above the crystal.", "The relaxed crystal is itself among the listed phases, one from OQMD.", "No lower state came from starting with parallel spins.", "Its electrons could fill whole bands, but these overlap the next by at least 0.97 eV."]}, "run_times": {"relaxation_and_ground_state": ["The learned potential PET-MAD, first guess at the structure, which DFT may not use (6 atoms): 19 s on 4 vCPUs (AMD EPYC).", "r²SCAN single point, 5 runs (6 atoms): from 6 s (120 k-points, spin-polarised) to 14 s (1,176 k-points) on 4 vCPUs (AMD EPYC), summing to 43 s.", "r²SCAN relaxation, 2 runs (6 atoms): 10 s (480 k-points, 8 steps) and 15 s (1,176 k-points, 5 steps) on 16 vCPUs (AMD EPYC).", "r²SCAN single point with band energies (6 atoms, 605 k-points, bands at 695 k-points): 8 s on 16 vCPUs (AMD EPYC).", "Together these used 13 vCPU-minutes."]}}